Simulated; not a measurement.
{"formula": "SrMo2Si2C", "space_group": "P4/mmm", "property": "relaxed structure and formation energy", "method": {"name": "r²SCAN", "program": "dft", "known_error": "On alloys and other crystals with few anions or none in our tests, it missed measured formation enthalpies by 0.05 eV per atom and volumes by 1.5% on average. Its competing phases and elements may have used any of our builds. Put on one zero, their energies agreed within 0.13 meV per atom in nine of ten, but about one magnetic run in fifty ended in another state."}, "notes": ["A learned potential took the relaxation's first steps, and DFT finished it. No distortion of lower symmetry was looked for, except any that an order of spins or orbitals brings, so the crystal may be unstable against one.", "The hull is built from a list of measured and predicted phases of these elements, in the same method. Most of those were relaxed by a learned potential and then loosely by DFT, which in a few left the potential's cell as it was.", "In our tests the cohesive energies of 22 transition metals missed by 0.4 eV per atom on average, and a compound carries its elements' errors in proportion.", "The states at the Fermi level are averaged over about 0.1 eV.", "Our list of phases has no other structure of this formula, so none was compared."], "structure": {"cell": {"a": 4.213, "c": 5.594}, "sites": [["Sr", "1a", 0, 0, 0], ["Mo", "2e", 0, 0.5, 0.5], ["Si", "2h", 0.5, 0.5, 0.2258], ["C", "1b", 0, 0, 0.5]], "relaxed_in": "r²SCAN", "before_relaxation": {"source": "a calculated one from the Alexandria database", "space_group": "P4/mmm", "cell": {"a": 4.229, "c": 5.613}, "sites": [["Sr", "1a", 0, 0, 0], ["Mo", "2e", 0, 0.5, 0.5], ["Si", "2h", 0.5, 0.5, 0.2251], ["C", "1b", 0, 0, 0.5]]}}, "values": {"formation_energy_eV_per_atom": -0.309, "energy_above_hull_meV_per_atom": 71, "cohesive_energy_eV_per_atom": 5.31, "band_gap_eV": 0.0, "states_at_fermi_level_per_eV_per_atom": 0.41, "unenhanced_sommerfeld_coefficient_mJ_per_K2_per_mol_of_atoms": 0.96, "density_g_per_cm3": 5.81, "volume_Å3_per_atom": 16.55, "magnetic_order": "none", "dimensions_of_bonding": 3, "is_polar": false, "nearest_neighbours_Å": {"Mo–C": 2.11, "Si–Si": 2.53, "Sr–C": 2.8}, "neighbours": {"Sr": "2 C at 2.80 Å (180° apart), 8 Si at 3.24 Å and 8 Mo at 3.50 Å", "Mo": "2 C at 2.11 Å (180° apart), 4 Si at 2.61 Å, 4 Mo at 2.98 Å and 4 Sr at 3.50 Å", "Si": "1 Si at 2.53 Å, 4 Mo at 2.61 Å and 4 Sr at 3.24 Å [1 more Si at 3.07 Å]", "C": "4 Mo at 2.11 Å and 2 Sr at 2.80 Å [CMo₄Sr₂ octahedron]"}, "lowest_mixture_of_other_formulas": [{"formula": "Mo5Si3", "space_group": "I4/mcm", "share_of_atoms": 0.333, "formation_energy_eV_per_atom": -0.399, "structure_is_from": "the Materials Project"}, {"formula": "SrSi", "space_group": "Cmcm", "share_of_atoms": 0.333, "formation_energy_eV_per_atom": -0.547, "structure_is_from": "the Materials Project"}, {"formula": "MoC", "space_group": "P-6m2", "share_of_atoms": 0.25, "formation_energy_eV_per_atom": -0.159, "structure_is_from": "the Materials Project"}, {"formula": "SiC", "space_group": "P6_3mc", "share_of_atoms": 0.083, "formation_energy_eV_per_atom": -0.3, "structure_is_from": "the Materials Project"}], "energy_above_that_mixture_meV_per_atom": 71}, "notes_on_the_results": {"notes": ["The formation energy is relative to fcc Sr (ferromagnetic in r²SCAN, unlike the real metal; the moments lower that metal by about 8 meV per Sr atom), bcc Mo, diamond Si and graphite.", "No lower state came from starting with parallel or opposed spins."]}, "run_times": {"relaxation_and_ground_state": ["The learned potential PET-MAD, first guess at the structure, which DFT may not use (6 atoms): 11 s on 4 vCPUs (AMD EPYC).", "r²SCAN single point, 13 runs: from 4 s (6 atoms, 360 k-points, light settings) to 15 s (12 atoms, 180 k-points, spin-polarised, light settings) on 4 vCPUs (AMD EPYC), summing to 1.9 min.", "r²SCAN relaxation (6 atoms, 392 k-points, 5 steps): 13 s on 4 vCPUs (AMD EPYC).", "r²SCAN single point with band energies (6 atoms, 490 k-points, bands at 207 k-points): 10 s on 4 vCPUs (AMD EPYC).", "Together these used 9.9 vCPU-minutes."]}}